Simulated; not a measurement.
{"formula": "LaFeN3", "space_group": "C2/m", "property": "magnetocrystalline anisotropy and orbital moments", "method": {"name": "r²SCAN with spin–orbit coupling, in the projected form, by second variation", "program": "dft", "known_error": "Our tests hardly cover such a crystal, and so don't give its error. r²SCAN has no unique form for spins that can tilt. On 60 random magnets with small cells, in the DFT code but with older PAW data and coarser k-meshes, the spin–orbit part in its multicollinear form, which we trust less, differed from the projected form's by a median of 21%, and had the other sign for 6. In the projected form, second variation came within 10% of self-consistent runs for 56 of the 58 of those that had both."}, "notes": ["The anisotropy is for 0 K, and includes the dipolar energy. We haven't tested the orbital moments against measurements.", "An element's sites are numbered as they come in the structure.", "The remaining notes are on the crystal's structure and ground state.", "r²SCAN can choose the wrong magnetic order, or give one to a crystal that really has none."], "caution": "Some of these results are doubtful; see the notes after them.", "values": {"anisotropy_constant_MJ_per_m3": 0.34, "anisotropy_energy_meV_per_magnetic_atom": 0.17, "easy_axis": "[−0.99 0.03 1]", "hard_axis": "[0.01 1 0.02]", "direction_is_clear_of_the_known_error": null, "orbital_moments_μB": {"spins along [−0.99 0.03 1]": {"Fe": 0.033}, "spins along [0.54 −0.09 1]": {"Fe": 0.048}}}, "structure": {"cell": {"a": 10.929, "b": 4.007, "c": 7.457, "beta": 102.24}, "sites": [["La", "4i", 0.1747, 0, 0.2867], ["Fe", "4i", 0.4592, 0, 0.3449], ["N", "4i", 0.3491, 0, 0.9558], ["N", "4i", 0.3709, 0, 0.5324], ["N", "4i", 0.3938, 0, 0.116]], "relaxed_in": "r²SCAN", "starting_structure": "a calculated one from the Alexandria database"}, "ground_state": {"method": "r²SCAN", "program": "dft", "energy_above_hull_meV_per_atom": 203, "magnetic_order": "antiferromagnetic"}, "notes_on_the_results": {"notes": ["In the calculated order, spins are opposed in all of the Fe–Fe pairs at 2.30 Å. The real crystal's pattern can be another.", "These values may be far off, even in sign, since it is an insulator whose Fe has 4 of one spin's d orbitals, and 1 of the other's, over 80% full.", "Spin–orbit coupling is added to the collinear state by second variation. In r²SCAN the spin moments within atomic spheres are Fe ±1.79, N1 ±0.15, N3 ±0.08 μB. Without spin–orbit coupling, and on a rough k-mesh, the gap is about 1.1 eV.", "The easiest direction comes out as [−0.99 0.03 1]. Spins along [0.54 −0.09 1] cost 0.170 meV per magnetic atom more, and along [0.01 1 0.02], the hardest, 0.255. The barrier between the first two is K = 0.342 MJ/m³, to within about 0.001 from the k-points and their smearing. In our tests on insulators semilocal functionals have missed by as much as this K, so which direction is easiest is in some doubt. The order has less symmetry than the crystal, and this is for the domain whose spins are reversed by the shortest step along [110] and kept by that along [1 −1 0].", "In meV per magnetic atom, the energy along [0.54 −0.09 1] less that along [−0.99 0.03 1] is made of +0.141 from spin–orbit coupling in second variation and +0.029 from the dipolar fields between the atoms (without a sample's shape). Half the change in each element's spin–orbit energy is La +0.026, Fe +0.115, N −0.002. That splits what two elements cause together equally between them, and would add up to the first part if second order were exact.", "Orbital moments are means over a site's atoms, projected on orthogonalised (Löwdin) atomic orbitals, in second variation, and positive where parallel to the atom's spin.", "The dipolar part is summed over the spin density of the run without spin–orbit coupling. It leaves out each atom's field on itself, taking an atom to be all the points that lie nearest to it. With touching spheres as the atoms, it would be +0.041 meV per magnetic atom, in place of +0.029.", "In its projected form, r²SCAN sees the spin density only along the direction that is being tested, so a tilt of the spins away from that direction has no exchange field.", "The finest k-mesh has 288 points, with a smearing of 0.05 eV. The directions are compared by their free energies at that smearing. The PAW data and the cutoff, of 561 eV, are the defaults of the DFT code.", "The remaining notes are on the crystal's structure and ground state.", "Another structure of this formula, one built by analogy with a form of LaMnN₃, in space group C2/m too but with its atoms arranged differently, lies 38 meV per atom below the crystal.", "Without a U, the gap in r²SCAN of a compound with moments on an open d shell can be several times too narrow."]}, "run_times": {"this_property": ["r²SCAN single point (20 atoms, 36 k-points, spin-polarised): 2.2 min on 4 vCPUs (Intel Xeon).", "NumPy and SciPy, dipolar sum over the spin density: 24 s on 4 vCPUs (Intel Xeon).", "r²SCAN single point with force-theorem magnetic anisotropy, continued from the converged state (20 atoms, 36 k-points, 288-point k-mesh for the non-self-consistent bands, spin-polarised): 16 min on 4 vCPUs (Intel Xeon).", "Together these used 72 vCPU-minutes."]}}